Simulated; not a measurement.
{"title": "Selective deposition: H₂ [hydrogen] on what Mo(MeCp)(CO)₂(NO) [dicarbonyl(methylcyclopentadienyl)(nitrosyl)molybdenum] leaves on β-Si₃N₄(0001) with 6.0 OH and 6.0 NH per nm²", "notation": "A star marks what is bound to the surface. MeCp is methylcyclopentadienyl, CO is carbonyl and NO is nitrosyl. Where an atom is called the face's, it may be the fragment's.", "series": [{"series": "Selective deposition: H₂ [hydrogen] on what Mo(MeCp)(CO)₂(NO) [dicarbonyl(methylcyclopentadienyl)(nitrosyl)molybdenum] leaves on each surface", "what_changes": "the surface"}, {"series": "Selective deposition: H₂ [hydrogen] on what each precursor leaves on β-Si₃N₄(0001) with 6.0 OH and 6.0 NH per nm²", "what_changes": "the precursor"}, {"series": "Selective deposition: each co-reactant on what Mo(MeCp)(CO)₂(NO) [dicarbonyl(methylcyclopentadienyl)(nitrosyl)molybdenum] leaves on β-Si₃N₄(0001) with 6.0 OH and 6.0 NH per nm²", "what_changes": "the co-reactant"}], "method": {"slab": "The slab was cut from the bulk crystal, with five atomic planes. Its lowest layers are held at the bulk's places, and their cut bonds are capped with H. Its top was annealed with the learned potential PET-MAD-S 1.6, and r²SCAN+rVV10 then chose among several forms. It carries the product of the fastest first reaction that was found, O–H* + Mo(MeCp)(CO)₂(NO) → O–Mo(CO)₂(NO)* + MeCpH. For this record DFT relaxed all but the 60 held atoms of the slab's 156 (MoSi₄₅C₂H₃₅N₆₁O₁₂), in a periodic cell of 13.16 by 13.16 Å at 120° (1.50 nm²) that is 27.5 Å high.", "dft": "Plane-wave PAW DFT, with a cutoff of 540 eV (around which the plane waves fade out), the Γ point alone, Gaussian smearing of 0.01 eV and a dipole correction. Each gas is one molecule in a box, at the same cutoff. Structures were converged on r²SCAN+rVV10's own forces, to 0.03 eV/Å unless a doubt says otherwise, by our optimiser, in which a learned potential only chooses the next point. Each energy is then a single point with a search for lower electronic states, magnetic ones included. The values in HSE06-D3(BJ), optB88-vdW, rev-vdW-DF2 and ωB97M-V are such single points on r²SCAN+rVV10's structures, and not those methods' own minima or saddles.", "search_for_poses": "The bound state is the lowest unreacted one that the searches for reactions met, so only places near the reacting sites were tried.", "search_for_reactions": "The sorts of reaction were chosen by rule, from the molecule's groups and the face's sites. Each was searched with the potential PET-MAD (PET-MAD-S 1.6, learned from r²SCAN without spin), with D3(BJ) added, from many docked starts at a few sites of each kind, by climbing from half-made bonds and by driving them. A second search with a learned potential proposed further paths. DFT followed the likeliest paths of the likeliest sorts, going by their tops and by how firmly their products are held. A product is its own path's, and a lower one may lie at another site. A saddle has a negative curvature in DFT, and was followed down on both sides. No barrier was searched for between the gas, the bound state and a path's own start. A lower path, or another reaction altogether, may exist.", "warnings": "The optimiser's points go through the program's interface for dynamics, which can warn of a trajectory's energy whenever the search jumps to an unrelated structure. A real change of electronic state at a given structure shows against its single point, and is then listed as a doubt.", "states": "All of these are r²SCAN+rVV10's, unless a key names another method. An atom's number is its place in the cell, and a bonded neighbour is any atom within about 1.3 times the sum of the covalent radii, which at a saddle can be a mere contact. Energies count from the surface before the step, with any arriving gas far away. An imaginary wavenumber is from DFT's curvature along a direction that the optimiser's model gave, so its size is a lower limit. A slab's gap and edges are those of the whole thin slab at its k-points, surface states and underside included, so they aren't the material's own. Where a molecule has no bound empty level, its LUMO is a state of its box. The dipole is the whole cell's, and is positive where its positive end is on top. Lists of vibrations hold the other atoms still, and so can give a smaller imaginary one. Positions are those of the molecule and the atoms that hold it, with the vacuum along +z."}, "known_errors": ["This method's transition states missed our check against measurements: r²SCAN+rVV10 put 18 of 19, mostly of small molecules on silicon and metals, lower against the gas than experiments do, and was off by 0.38 eV on average (76% of their mean size, or 3.7 decades in a rate at 250 °C), and rev-vdW-DF2 by 0.30 eV (59%). A second check judged r²SCAN+rVV10's mean errors by pass marks that we fixed beforehand. Its measurements are mostly of small molecules, and its desorptions mostly of weakly bound ones, near 200 K. The 55 free-energy barriers to desorption from metals were 22% off, mostly too high, which passes, but is no better than guessing one value for all (rev-vdW-DF2 was 30% off, mostly too low, and misses). Without Au and Ag r²SCAN+rVV10's error is 32%, which would miss. The 31 on bare oxides and graphite were 18% off, which passes (rev-vdW-DF2 was 29% off, and misses). The 20 prefactors of desorption were 1.5 decades off, mostly too high, which only just passes, but is no better than guessing one value for all. The 16 free-energy barriers to a first reaction on metals were 26% off, mostly too low, which misses (rev-vdW-DF2 was 26% off, mostly too low, and misses). The 14 free-energy barriers to a layer's decomposition on metals were 51% off, mostly too high, which misses, and is no better than guessing one value for all (rev-vdW-DF2 was 50% off, and misses). The worst was four times too high, in a perfect layer that left its fragments no free site, and 3 more layers gave no value. The 10 chances that a precursor reacts at a collision were 4.2 decades off, too high in 8, which misses, and is no better than guessing one value for all (rev-vdW-DF2 was 4.0 decades off, too high in 8, and misses). About half of those references are our estimates from the dose that saturates a face, whereas the calculation is for its best site. The 12 chances that H₂ or CH₄ reacts at a collision with a metal were 1.6 decades off, too high in 12, which passes (rev-vdW-DF2 was 1.0 decades off, too high in 10, and passes). The 43 full layers' densities were 27% off, which misses. On metals the outcome was right for 42 of 43 molecules that react on heating, and 18 of 27 that leave whole, which misses. Another 5 of its slowest cases hadn't ended. No rate was checked for a precursor of Mo, Ru or Hf, on a native oxide, or for any precursor on a layer.", "In r²SCAN+rVV10, 39 bound states moved by 0.02 eV on average (1% of the binding), and by 0.2 eV at most. The tops of 34 fastest reactions moved by 0.11 eV (11% of the barrier): four were lower by 0.1 to 0.5 eV, and three were higher, the worst by 0.8 and 1.2 eV. Once a slower reaction's top fell by 0.5 eV, which made it the fastest. Both searches share their potentials and their rules for sites, so they can miss the same path.", "Outside the rates, energies are electronic ones, extrapolated to no smearing, with no zero-point, thermal or entropy terms and no spin–orbit coupling. They hold for this slab and coverage, and the slab's size wasn't varied for this case.", "The face is one ideal slab, without steps, defects or impurities other than any that its description names, and it carries one such molecule in each cell.", "These are calculated steps on ideal slabs, and no forecast of whether or where a film grows, even where the methods agree. A rule that we built on such steps called 22 of 50 published cases of selective deposition rightly (44%), where always saying “no selectivity” gets 25.", "The hydroxylated Si₃N₄ slab isn't in its lowest form. The values here count from the slab as it was prepared, unless they say otherwise."], "doubts": ["The fragment is taken as given. By r²SCAN+rVV10 at 250 °C and 10 Pa it forms at 10^-8.6 s⁻¹ for each site. That first reaction has doubts of its own.", "Some of these results are doubtful; see the notes after them."], "binding": {"value": {"quantity": "adsorption energy, which is negative where it binds. With its sign turned it's the barrier to desorption, if none lies in the way of adsorption", "eV": {"r²SCAN+rVV10": -0.26, "HSE06-D3(BJ)": -0.26, "optB88-vdW": -0.2, "rev-vdW-DF2": -0.18, "ωB97M-V": -0.33}, "agreement": "The slab's 5 methods with dispersion agree on the sign, and span 0.15 eV, or 58% of r²SCAN+rVV10's value."}, "held_by": "no bond or hydrogen bond, going by distances", "shortest_distances_Å": {"its H to the face's Mo": 2.03}, "its_most_stretched_bond": "H–H, by 5%", "states": {"the surface alone": {"bonded_neighbours_Å": {"Mo150": "N155 1.82, N103 2.51, C151 1.92, C153 1.96, O133 2.00"}, "bader_charges_e": {"Mo150": 1.68}, "gap_eV": {"r²SCAN+rVV10": 3.14, "HSE06-D3(BJ)": 3.97}, "band_edges_from_the_vacuum_eV": {"r²SCAN+rVV10": {"highest_filled": -6.47, "lowest_empty": -3.34}, "HSE06-D3(BJ)": {"highest_filled": -6.92, "lowest_empty": -2.96}}, "dipole_e_Å": -1.51}, "the free molecule": {"bonded_neighbours_Å": {"H157": "H158 0.74", "H158": "H157 0.74"}, "bader_charges_e": {"H157": 0.0, "H158": 0.0}, "homo_lumo_gap_eV": {"r²SCAN+rVV10": 10.91, "HSE06-D3(BJ)": 11.49}}, "the bound molecule": {"bonded_neighbours_Å": {"Mo150": "N155 1.81, N103 2.57, C153 1.97, C151 1.98, O133 2.00, H158 2.03, H157 2.07", "H157": "H158 0.78, Mo150 2.07", "H158": "H157 0.78, Mo150 2.03"}, "bader_charges_e": {"Mo150": 1.72, "H157": 0.0, "H158": 0.0, "sum over the atoms from the gas": 0.0}, "gap_eV": {"r²SCAN+rVV10": 3.26, "HSE06-D3(BJ)": 4.07}, "dipole_e_Å": -1.2}}, "vibrations": {"method": "r²SCAN+rVV10, harmonic, with imaginary wavenumbers written as negative", "moving_atoms": "H2", "zero_point_energy_less_the_reactants_eV": 0.16, "wavenumbers_per_cm": [3821, 1201, 733, 462, 428, 396]}, "positions_Å": "N103 2.18 -1.09 13.05; O133 2.11 1.50 14.32; Mo150 2.09 -0.16 15.45; C151 4.03 -0.29 15.79; C153 1.96 0.69 17.22; N155 1.92 -1.77 16.23; H157 0.09 -0.26 14.91; H158 0.09 0.17 15.55"}, "notes_on_the_binding": ["HSE06-D3(BJ)'s values are less sure, since the program warned of the bound molecule (dispersion reference change)."], "reactions": [{"sort": "displacement of the fragment's CO", "equation": "Mo(CO)₂(NO)* + H₂ → Mo(CO)(NO)(H₂)* + CO", "reacting_bonds": {"where_the_path's_search_began": "at the grafted Mo", "bonds_to_form": ["Mo150–H158"], "bonds_to_break": ["Mo150–C153"], "pairs_that_the_search_drew_together": ["Mo150–H157"], "bonds_free_to_break_or_stay": ["H157–H158"]}, "outcome": "One saddle was found on the path.", "doubts": ["Some of these results are doubtful; see the notes after them."], "values": [{"quantity": "barrier, from the bound molecule to the highest saddle", "eV": {"r²SCAN+rVV10": 1.36, "HSE06-D3(BJ)": 1.21, "optB88-vdW": 1.33, "rev-vdW-DF2": 1.34, "ωB97M-V": 1.02}, "agreement": "The slab's 5 methods with dispersion span 0.34 eV, or 25% of r²SCAN+rVV10's value."}, {"quantity": "energy of the highest saddle, from the reactants apart", "eV": {"r²SCAN+rVV10": 1.1, "HSE06-D3(BJ)": 0.94, "optB88-vdW": 1.13, "rev-vdW-DF2": 1.16, "ωB97M-V": 0.69}, "agreement": "The slab's 5 methods with dispersion agree on the sign, and span 0.47 eV, or 43% of r²SCAN+rVV10's value."}, {"quantity": "reaction energy with all the products on the surface, from the reactants apart", "eV": {"r²SCAN+rVV10": 1.09, "HSE06-D3(BJ)": 0.93, "optB88-vdW": 1.12, "rev-vdW-DF2": 1.15, "ωB97M-V": 0.67}, "agreement": "The slab's 5 methods with dispersion agree on the sign, and span 0.48 eV, or 44% of r²SCAN+rVV10's value."}, {"quantity": "reaction energy with the by-product in the gas, from the reactants apart", "eV": {"r²SCAN+rVV10": 1.27, "HSE06-D3(BJ)": 1.13, "optB88-vdW": 1.33, "rev-vdW-DF2": 1.3, "ωB97M-V": 0.87}, "agreement": "The slab's 5 methods with dispersion agree on the sign, and span 0.46 eV, or 36% of r²SCAN+rVV10's value."}, {"quantity": "desorption energy of the by-product, which includes the surface's relaxation afterwards, with no barrier searched for", "eV": {"r²SCAN+rVV10": 0.18, "HSE06-D3(BJ)": 0.2, "optB88-vdW": 0.21, "rev-vdW-DF2": 0.16, "ωB97M-V": 0.19}, "agreement": "The slab's 5 methods with dispersion agree on the sign, and span 0.05 eV, or 28% of r²SCAN+rVV10's value."}], "notes": ["HSE06-D3(BJ)'s values are less sure, since the program warned of the saddle, the path's end, the adsorbed complex and the surface after the step (dispersion reference change)."], "states": [{"state": "the path's start", "is": "a minimum", "energy_eV": 0.22, "lengths_Å": {"Mo150–H158": 1.8, "Mo150–C153": 2.07, "Mo150–H157": 1.81, "H157–H158": 0.87}}, {"state": "the saddle", "is": "a saddle", "energy_eV": 1.1, "lengths_Å": {"Mo150–H158": 1.79, "Mo150–C153": 3.96, "Mo150–H157": 1.8, "H157–H158": 0.88}, "angles_deg": {"C153–Mo150–H158": 87, "H157–H158–Mo150": 76}, "imaginary_wavenumber_per_cm": 29, "bonded_neighbours_Å": {"Mo150": "H158 1.79, H157 1.80, N155 1.80, N103 2.43, C151 1.91, O133 2.00", "C153": "O154 1.13", "H157": "H158 0.88, Mo150 1.80", "H158": "H157 0.88, Mo150 1.79"}, "bader_charges_e": {"Mo150": 1.6, "C153": 1.2, "H157": -0.08, "H158": 0.0}, "gap_eV": {"r²SCAN+rVV10": 2.83, "HSE06-D3(BJ)": 3.76}, "dipole_e_Å": -1.26}, {"state": "the path's end", "is": "a minimum", "energy_eV": 1.09, "lengths_Å": {"Mo150–H158": 1.79, "Mo150–C153": 4.5, "Mo150–H157": 1.8, "H157–H158": 0.88}, "bonded_neighbours_Å": {"Mo150": "H158 1.79, H157 1.80, N155 1.80, N103 2.42, C151 1.91, O133 2.01", "C153": "O154 1.12", "H157": "H158 0.88, Mo150 1.80", "H158": "H157 0.88, Mo150 1.79"}, "bader_charges_e": {"Mo150": 1.6, "C153": 1.2, "H157": -0.08, "H158": 0.0}, "gap_eV": {"r²SCAN+rVV10": 2.89, "HSE06-D3(BJ)": 3.81}, "dipole_e_Å": -1.28}, {"state": "the surface after the step", "is": "a minimum", "lengths_Å": {"Mo150–H158": 1.79, "Mo150–H157": 1.8, "H157–H158": 0.88}, "bonded_neighbours_Å": {"Mo150": "H158 1.79, H157 1.80, N155 1.80, N103 2.42, C151 1.91, O133 2.01", "H157": "H158 0.88, Mo150 1.80", "H158": "H157 0.88, Mo150 1.79"}, "bader_charges_e": {"Mo150": 1.61, "H157": -0.08, "H158": 0.0}, "gap_eV": {"r²SCAN+rVV10": 2.94, "HSE06-D3(BJ)": 3.85}, "band_edges_from_the_vacuum_eV": {"r²SCAN+rVV10": {"highest_filled": -5.87, "lowest_empty": -2.93}, "HSE06-D3(BJ)": {"highest_filled": -6.4, "lowest_empty": -2.55}}, "dipole_e_Å": -1.33}, {"state": "the leaving gas", "is": "a molecule of CO", "bonded_neighbours_Å": {"C153": "O154 1.13"}, "bader_charges_e": {"C153": 1.21}, "homo_lumo_gap_eV": {"r²SCAN+rVV10": 7.82, "HSE06-D3(BJ)": 9.19}}], "vibrations_at_its_top": {"method": "r²SCAN+rVV10, harmonic, with imaginary wavenumbers written as negative", "moving_atoms": "CH2O", "zero_point_energy_less_the_reactants_eV": 0.11, "wavenumbers_per_cm": [2617, 2199, 1814, 1076, 699, 556, 538, 156, 71, 44, 31, -30]}, "positions_Å": {"the saddle": "N103 2.24 -1.08 13.05; O133 1.96 1.44 14.35; Mo150 2.23 -0.28 15.34; C151 4.07 -0.37 15.82; C153 -1.52 -0.88 16.45; O154 -1.82 -0.40 17.42; N155 2.14 -1.90 16.13; H157 1.58 0.48 16.83; H158 2.45 0.58 16.89", "the surface after the step": "N103 2.26 -1.09 13.04; O133 1.96 1.42 14.35; Mo150 2.23 -0.31 15.32; C151 4.08 -0.35 15.80; N155 2.18 -1.94 16.10; H157 1.55 0.42 16.82; H158 2.42 0.53 16.89"}, "notes_on_the_results": {"doubts": ["The path's start lies 0.48 eV above the adsorbed complex. No path up to it was converged, so a higher saddle may lie there.", "At the saddle none of the step's own bonds is clearly forming or breaking: each is either well beyond a bond's length or little changed by the unstable mode, in which C153 moves most. So it's either a very loose saddle or that of another motion on the way, such as a group's turning. Values that rest on it are this path's, and a better path may lie lower."]}}, {"sort": "scission of its H–H bond across the fragment's bond to the face", "equation": "Mo(CO)₂(NO)* + H₂ → MoH(CO)₂(NO)* + H*, with that H on an atom that held the fragment", "reacting_bonds": {"where_the_path's_search_began": "with its hydrogen going to an NH bonded to one Mo and two Si", "bonds_to_form": ["H158–N103", "Mo150–H157"], "bonds_to_break": ["H157–H158"], "bonds_free_to_break_or_stay": ["Mo150–N103"]}, "outcome": "One saddle was found on the path. DFT relaxed another start to a lower form of the product than the path's end, and that gives the reaction energy. No way to it was joined.", "values": [{"quantity": "barrier, from the bound molecule to the highest saddle", "eV": {"r²SCAN+rVV10": 1.23, "HSE06-D3(BJ)": 1.2, "optB88-vdW": 1.2, "rev-vdW-DF2": 1.15, "ωB97M-V": 1.29}, "agreement": "The slab's 5 methods with dispersion span 0.14 eV, or 11% of r²SCAN+rVV10's value."}, {"quantity": "energy of the highest saddle, from the reactants apart", "eV": {"r²SCAN+rVV10": 0.97, "HSE06-D3(BJ)": 0.93, "optB88-vdW": 1.0, "rev-vdW-DF2": 0.97, "ωB97M-V": 0.96}, "agreement": "The slab's 5 methods with dispersion agree on the sign, and span 0.07 eV, or 7% of r²SCAN+rVV10's value."}, {"quantity": "reaction energy with all the products on the surface, from the reactants apart", "eV": {"r²SCAN+rVV10": 0.57, "HSE06-D3(BJ)": 0.51, "optB88-vdW": 0.56, "rev-vdW-DF2": 0.54, "ωB97M-V": 0.53}, "agreement": "The slab's 5 methods with dispersion agree on the sign, and span 0.06 eV, or 11% of r²SCAN+rVV10's value."}], "notes": ["HSE06-D3(BJ)'s values are less sure, since the program warned of the adsorbed complex (dispersion reference change)."], "states": [{"state": "the saddle", "is": "a saddle", "energy_eV": 0.97, "lengths_Å": {"H158–N103": 1.25, "Mo150–H157": 1.85, "H157–H158": 1.12, "Mo150–N103": 3.19}, "angles_deg": {"H157–H158–N103": 167, "Mo150–N103–H158": 34, "H158–H157–Mo150": 96, "N103–Mo150–H157": 47}, "imaginary_wavenumber_per_cm": 888, "bonded_neighbours_Å": {"N103": "H127 1.03, H158 1.25, Si93 1.79, Si67 1.80", "Mo150": "N155 1.78, H157 1.85, C153 1.97, C151 2.03, O133 2.01", "H157": "Mo150 1.85", "H158": "N103 1.25"}, "bader_charges_e": {"N103": -1.84, "Mo150": 1.67, "H157": -0.44, "H158": 0.38, "sum over the atoms from the gas": -0.06}, "gap_eV": {"r²SCAN+rVV10": 2.53, "HSE06-D3(BJ)": 3.38}, "dipole_e_Å": -1.32}, {"state": "the products together on the surface", "bonded_neighbours_Å": {"N103": "H127 1.03, H158 1.07, Si93 1.81, Si67 1.82", "Mo150": "N155 1.80, H157 1.85, C153 1.92, C151 2.03, O133 2.12", "H157": "Mo150 1.85", "H158": "N103 1.07"}, "bader_charges_e": {"N103": -1.83, "Mo150": 1.59, "H157": -0.53, "H158": 0.52}, "gap_eV": {"r²SCAN+rVV10": 2.73, "HSE06-D3(BJ)": 3.58}, "dipole_e_Å": -1.59}]}], "rates": {"about": "Rates are by transition-state theory, from each named method's energies on r²SCAN+rVV10's structures, with a value for each temperature. The spread is the range of the methods' logarithms. rev-vdW-DF2 and optB88-vdW are close kin, so their agreement shows little. Gases are ideal, with their translation, rigid rotation, symmetry number and spin. Calculated vibrations are r²SCAN+rVV10's harmonic ones, of the whole molecule and of the surface's light atoms that it engages. A small imaginary one counts as real, and any under 50 cm⁻¹ is raised to that. Estimated vibrations come from a rule of ours, which turns a gas's rigid motions into soft vibrations and is fitted to calculated ones, so their prefactors are only typical ones. On 919 calculated states, most of them outside that fit, it misses the free energy's thermal part by 12% on average (about 13-fold in a rate at 280 °C), and by far more with bulky ligands, so it's shifted to match a like calculated state where there is one. Where H₂ meets a precursor's fragment, the estimate for a top or an added product is instead the median of the like calculated ones, which misses those by 7% on average. Every site is taken to cover 0.2 nm², to match the calculated one, to ignore its neighbours and to trap each molecule that strikes it while it's empty. Desorption follows from that by detailed balance. “At once” marks a constant over kT/h, about 10¹³ s⁻¹, where this theory fails and no spread is given. A reaction's rate is how fast an unreacted site is converted for good, if that were its only reaction. A product can fall back until its by-product leaves, or until a further step uses it up, which is assumed to take a second. Only the time that a site spends unreacted is counted, so a rate can exceed that step's. The rate includes the wait for a molecule, so it can't exceed the collisions, and methods that all reach that limit may still differ on the barrier. Tunnelling, other conformers and a weakly bound molecule's free gliding are left out, so the spread isn't the whole error. These are single steps on an ideal face, and not rates of growth.", "celsius": [150, 250, 350, 450], "gas_pressure_Pa": 10, "log10_collisions_with_a_site_per_second": [5.3, 5.2, 5.2, 5.1], "the_whole_molecule": {"vibrations": "calculated", "entropy_of_adsorption_J_per_mol_K_at_250_C_and_1_bar": -119, "desorption": {"log10_rate_constant_per_second": {"r²SCAN+rVV10": ["at once", "at once", "at once", "at once"], "rev-vdW-DF2": ["at once", "at once", "at once", "at once"], "optB88-vdW": ["at once", "at once", "at once", "at once"], "HSE06-D3(BJ)": ["at once", "at once", "at once", "at once"], "ωB97M-V": [12.7, "at once", "at once", "at once"]}}, "log10_share_of_sites_taken_if_it_did_not_react": {"r²SCAN+rVV10": [-8.2, -8.6, -8.9, -9.1], "rev-vdW-DF2": [-9.2, -9.4, -9.6, -9.6], "optB88-vdW": [-9.0, -9.2, -9.4, -9.5], "HSE06-D3(BJ)": [-8.2, -8.6, -8.9, -9.0], "ωB97M-V": [-7.4, -7.9, -8.3, -8.6], "spread": [1.8, 1.5, 1.3, 1.0]}}, "reactions": [{"equation": "Mo(CO)₂(NO)* + H₂ → Mo(CO)(NO)(H₂)* + CO", "vibrations": "calculated", "over_its_transition_state_from_the_bound_molecule": {"log10_prefactor_per_second_at_250_C": 14.2, "arrhenius_activation_energy_eV_at_250_C": {"r²SCAN+rVV10": 1.34, "rev-vdW-DF2": 1.32, "optB88-vdW": 1.31, "HSE06-D3(BJ)": 1.18, "ωB97M-V": 0.99}, "log10_rate_constant_per_second": {"r²SCAN+rVV10": [-1.8, 1.3, 3.4, 4.9], "rev-vdW-DF2": [-1.5, 1.5, 3.5, 5.0], "optB88-vdW": [-1.4, 1.6, 3.6, 5.1], "HSE06-D3(BJ)": [0.1, 2.8, 4.6, 5.9], "ωB97M-V": [2.3, 4.6, 6.1, 7.2], "spread": [4.1, 3.3, 2.7, 2.3]}}, "log10_reverse_rate_constant_per_second": {"r²SCAN+rVV10": [12.3, 12.3, 12.3, 12.4], "rev-vdW-DF2": [12.3, 12.3, 12.3, 12.3], "optB88-vdW": [12.3, 12.3, 12.3, 12.3], "HSE06-D3(BJ)": [12.3, 12.3, 12.3, 12.3], "ωB97M-V": [12.3, 12.3, 12.3, 12.3], "spread": [0.0, 0.0, 0.0, 0.1]}, "desorption_of_its_by_product": {"log10_rate_constant_per_second": {"r²SCAN+rVV10": ["at once", "at once", "at once", "at once"], "rev-vdW-DF2": ["at once", "at once", "at once", "at once"], "optB88-vdW": [12.6, 12.9, 13.0, 13.1], "HSE06-D3(BJ)": [12.6, 12.9, 13.1, 13.2], "ωB97M-V": [12.7, 13.0, "at once", "at once"]}}, "log10_chance_that_a_colliding_molecule_reacts_before_it_leaves": {"r²SCAN+rVV10": [-15.3, -12.6, -10.7, -9.4], "rev-vdW-DF2": [-16.0, -13.2, -11.2, -9.8], "optB88-vdW": [-15.8, -12.9, -11.0, -9.6], "HSE06-D3(BJ)": [-13.5, -11.1, -9.5, -8.3], "ωB97M-V": [-10.5, -8.6, -7.4, -6.5], "spread": [5.5, 4.6, 3.8, 3.3]}, "log10_rate_per_site_per_second_if_it_were_the_only_reaction": {"r²SCAN+rVV10": [-10.1, -7.4, -5.6, -4.2], "rev-vdW-DF2": [-10.8, -8.0, -6.1, -4.7], "optB88-vdW": [-10.5, -7.7, -5.8, -4.5], "HSE06-D3(BJ)": [-8.3, -5.9, -4.3, -3.2], "ωB97M-V": [-5.2, -3.4, -2.2, -1.4], "spread": [5.6, 4.6, 3.9, 3.3]}}, {"equation": "Mo(CO)₂(NO)* + H₂ → MoH(CO)₂(NO)* + H*, with that H on an atom that held the fragment", "note": "By r²SCAN+rVV10 at 150 °C its product mostly falls back, so its rate rests on the assumed further step, and would be higher if that is quicker.", "vibrations": "calculated and estimated", "over_its_transition_state_from_the_bound_molecule": {"log10_prefactor_per_second_at_250_C": 12.8, "log10_rate_constant_per_second": {"r²SCAN+rVV10": [-1.2, 1.4, 3.3, 4.6], "rev-vdW-DF2": [-0.3, 2.2, 3.9, 5.1], "optB88-vdW": [-0.9, 1.7, 3.5, 4.8], "HSE06-D3(BJ)": [-0.9, 1.7, 3.5, 4.8], "ωB97M-V": [-1.9, 0.9, 2.8, 4.2], "spread": [1.6, 1.3, 1.1, 0.9]}}, "log10_rate_per_site_per_second_if_it_were_the_only_reaction": {"r²SCAN+rVV10": [-19.2, -17.7, -16.6, -15.9], "rev-vdW-DF2": [-18.9, -17.4, -16.4, -15.7], "optB88-vdW": [-19.1, -17.6, -16.5, -15.8], "HSE06-D3(BJ)": [-18.5, -17.1, -16.1, -15.5], "ωB97M-V": [-18.7, -17.3, -16.3, -15.6], "spread": [0.7, 0.6, 0.5, 0.4]}}]}, "notes_on_the_results": {"doubts": ["The crystal's own narrow channels run straight through the slab, to its held back. Its lowest empty level lies at its back.", "D3's coefficients for Mo switch near these structures, by a step of about 0.11 eV for each such atom, so HSE06-D3(BJ)'s values are less sure."]}, "run_times": ["r²SCAN+rVV10 relaxation, with the learned potential PET-MAD choosing the steps, 10 runs (156 to 158 atoms): 54 to 884 s each on 16 vCPUs (AMD EPYC, Intel Xeon).", "r²SCAN+rVV10 single point, with a search for lower electronic states, 16 runs (156 to 158 atoms): 104 to 428 s each on 16 vCPUs (AMD EPYC, Intel Xeon).", "r²SCAN+rVV10 relaxation of a molecule in the DFT code, with the learned potential PET-MAD choosing the steps, 2 runs (2 atoms): 13 to 21 s each on 8 vCPUs (AMD EPYC).", "r²SCAN+rVV10 single point of a molecule in the DFT code, with a search for lower electronic states, 2 runs (2 atoms): 18 to 19 s each on 8 vCPUs (AMD EPYC).", "search for the step's paths with the learned potential PET-MAD and D3(BJ), 2 runs (158 atoms): 6,959 to 7,123 s each on 16 vCPUs (AMD EPYC).", "first guesses at the step's saddles with the learned potential PET-MAD and D3(BJ), 2 runs (158 atoms): 779 to 976 s each on 16 vCPUs (AMD EPYC).", "searches for saddles and their ends with a learned potential, and not DFT, 6 runs (158 atoms): 22 to 262 s each on one shared H100.", "turning groups about their bonds, with no energies, 2 runs: 3 to 5 s each on 4 vCPUs (AMD EPYC).", "checks of the proposed structures with the learned potential PET-MAD and D3(BJ), 2 runs (158 atoms): 515 to 657 s each on 8 vCPUs (AMD EPYC, Intel Xeon).", "r²SCAN+rVV10 search for saddles and their ends in the DFT code, with the learned potential PET-MAD choosing the steps, 2 runs (158 atoms): 3,015 to 3,674 s each on 32 vCPUs (AMD EPYC, Intel Xeon).", "anneals by molecular dynamics, and relaxations with a learned potential, and not DFT, 2 runs (156 to 158 atoms): 61 to 65 s each on one shared H100.", "rev-vdW-DF2 single point of a molecule in the DFT code, with a search for lower electronic states, 2 runs (2 atoms): 10 to 12 s each on 8 vCPUs (AMD EPYC).", "optB88-vdW single point of a molecule in the DFT code, with a search for lower electronic states, 2 runs (2 atoms): 10 to 12 s each on 8 vCPUs (AMD EPYC).", "HSE06-D3(BJ) single point of a molecule in the DFT code, with a search for lower electronic states, 2 runs (2 atoms): 9 to 12 s each on 8 vCPUs (AMD EPYC).", "ωB97M-V single point of a molecule in the DFT code, with a search for lower electronic states, 2 runs (2 atoms): 25 to 34 s each on 8 vCPUs (AMD EPYC).", "rev-vdW-DF2 single point, with a search for lower electronic states, 2 runs (156 to 158 atoms): 53 to 155 s each on 16 vCPUs (AMD EPYC, Intel Xeon).", "optB88-vdW single point, with a search for lower electronic states, 2 runs (156 to 158 atoms): 43 to 191 s each on 16 vCPUs (AMD EPYC, Intel Xeon).", "HSE06-D3(BJ) single point, with a search for lower electronic states, 2 runs (156 to 158 atoms): 252 to 273 s each on 16 vCPUs (AMD EPYC, Intel Xeon).", "ωB97M-V single point, with a search for lower electronic states, 2 runs (156 to 158 atoms): 1,140 to 1,314 s each on 16 vCPUs (AMD EPYC, Intel Xeon).", "rev-vdW-DF2 single points on 3 structures in the DFT code, with a search for lower electronic states (158 atoms): 423 s on 16 vCPUs (Intel Xeon).", "optB88-vdW single points on 3 structures in the DFT code, with a search for lower electronic states (158 atoms): 279 s on 16 vCPUs (Intel Xeon).", "HSE06-D3(BJ) single points on 3 structures in the DFT code, with a search for lower electronic states (158 atoms): 2,294 s on 16 vCPUs (Intel Xeon).", "ωB97M-V single points on 3 structures in the DFT code, with a search for lower electronic states (158 atoms): 9,106 s on 16 vCPUs (Intel Xeon).", "rev-vdW-DF2 single points on 4 structures in the DFT code, with a search for lower electronic states (158 atoms): 408 s on 16 vCPUs (Intel Xeon).", "optB88-vdW single points on 4 structures in the DFT code, with a search for lower electronic states (158 atoms): 288 s on 16 vCPUs (Intel Xeon).", "HSE06-D3(BJ) single points on 4 structures in the DFT code, with a search for lower electronic states (158 atoms): 2,538 s on 16 vCPUs (Intel Xeon).", "ωB97M-V single points on 4 structures in the DFT code, with a search for lower electronic states (158 atoms): 4,447 s on 16 vCPUs (AMD EPYC).", "r²SCAN+rVV10 force constants by finite differences in the DFT code, 7 runs (156 to 158 atoms): 212 to 769 s each on 16 vCPUs (AMD EPYC, Intel Xeon).", "r²SCAN+rVV10 force constants by finite differences in the DFT code, 2 runs (2 atoms): 25 to 32 s each on 8 vCPUs (AMD EPYC)."]}